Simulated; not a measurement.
{"formula": "La3AgSn3", "space_group": "C2/m", "property": "orbital make-up of the electronic states", "method": {"name": "r²SCAN, with Löwdin's projections of the states", "program": "our DFT code", "known_error": "In our tests on 61 crystals, our DFT code and VASP agreed within 0.05 eV on a centre and 1 point on a share nine times in ten, but another choice of orbitals often changes a share by 10 to 60% of itself, and typically moves a centre by 0.1 eV, or by 0.3 for an early metal's d and 0.7 for a metal's p."}, "notes": ["Our DFT code projects the states on free atoms' orbitals, made orthogonal by Löwdin's method, and our own script averages over energy, so counts and shares are approximate.", "A shell's centre is the mean energy of the middle 80% of its filled states, over all its element's atoms, and its marks are the means around their 10% and 90% points. Its count includes its share of the bonds, so a formally empty shell has one too.", "Energies are from the Fermi level, and states are counted down to −12 eV, or −17 for La 5d, Sn 5s and Sn 5p. A shell may have gaps between its marks, so its centre is a mean and needn't be a level. Weight in a distant band can pull a mark far out, and the centre too.", "Densities of states are of both spins, and are converged to about 5%, except beside narrow peaks and in dips. Those at the Fermi level are averaged over about 0.1 eV, so beside a steep edge they take in its tail.", "The rest of the states lies in shells that aren't named, such as most elements' outer s, or in no orbital, as between the atoms. Most metals' empty p shells aren't projected on, so their neighbours' counts and shares take in part of that weight.", "The d shell of La is wide enough to take in part of the neighbours' states, so its weight in the filled states and at the Fermi level can be too high.", "The f shell of La is empty in the free atom, so its count is mixed in from other states, and its weight in the filled states and at the Fermi level depends much on the projection.", "These states are calculated without spin–orbit coupling, which would split Sn 5p."], "values": {"filled_shells": {"La 5d": {"electrons_per_atom": 2.1, "centre_eV": -1.77, "lower_mark_eV": -6.1, "upper_mark_eV": -0.2}, "La 4f": {"electrons_per_atom": 0.1, "centre_eV": -1.43, "lower_mark_eV": -4.6, "upper_mark_eV": -0.2}, "Ag 4d": {"electrons_per_atom": 9.7, "centre_eV": -5.18, "lower_mark_eV": -5.6, "upper_mark_eV": -4.6}, "Sn 5s": {"electrons_per_atom": 1.4, "centre_eV": -7.36, "lower_mark_eV": -8.6, "upper_mark_eV": -4.3}, "Sn 5p": {"electrons_per_atom": 2.9, "centre_eV": -2.04, "lower_mark_eV": -4.7, "upper_mark_eV": -0.8}}, "states_at_the_fermi_level_per_eV_per_atom": 0.46, "mean_states_per_eV_per_atom_in_ranges_from_the_fermi_level": {"−1.5 to 0 eV": 0.67, "−0.3 to 0 eV": 0.74, "0 to 0.3 eV": 0.66, "0 to 1.5 eV": 0.78}, "shares_at_the_fermi_level_percent": {"La 5d": 66, "Sn 5p": 20, "La 4f": 5, "Ag 4d": 1, "Sn 5s": 1, "the rest": 5}, "states_at_the_fermi_level_per_eV_per_atom_of_its_element": {"La 5d": 0.71, "La 4f": 0.058, "Ag 4d": 0.042, "Sn 5s": 0.014, "Sn 5p": 0.22}}, "structure": {"cell": {"a": 11.848, "b": 4.803, "c": 15.598, "beta": 110.05}, "sites": [["La", "4i", 0.0394, 0, 0.3846], ["La", "4i", 0.0968, 0, 0.9223], ["La", "4i", 0.2432, 0, 0.2259], ["Ag", "4i", 0.2588, 0, 0.6053], ["Sn", "4i", 0.3668, 0, 0.4529], ["Sn", "4i", 0.3733, 0, 0.9239], ["Sn", "4i", 0.4679, 0, 0.7666]], "relaxed_in": "r²SCAN", "starting_structure": "a calculated one from the Alexandria database"}, "ground_state": {"method": "r²SCAN", "program": "our DFT code", "energy_above_hull_meV_per_atom": 27, "magnetic_order": "none"}, "notes_on_the_results": {"notes": ["Within 1.5 eV of the Fermi level the density of states, per eV and atom and averaged over about 0.1 eV, is highest (1.77) at the upper end of that range. Within 1.5 eV of the Fermi level it is lowest (0.32) at −0.60 eV."]}, "run_times": {"this_property": ["Our DFT code, r²SCAN single point with density of states (14 atoms, 8×8×8 k-mesh, 15×15×15 k-mesh for the density of states): 4.7 min on 16 vCPUs (AMD EPYC)."]}}